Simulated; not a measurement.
{"formula": "Ca4Bi2O", "space_group": "I4/mmm", "property": "point defect", "of": {"defect": "Bi vacancy"}, "method": {"name": "HSE06 supercell at one k-point, with the atoms held where r²SCAN+rVV10 left them after a search in PBEsol, and corrected for its size", "program": "VASP 6.6.1, with our DFT code for the band gap and the permittivities, and pydefect 0.10.1 for the correction", "known_error": "Seven anion vacancies' levels were 0.5 eV from measured ones on average."}, "notes": ["Charges from +3 to −1 were calculated, in a supercell of 49 atoms whose images lie 10.5 Å apart. There, at one mean-value k-point, away from Γ, VASP relaxed eleven defect structures with PBEsol, and then, with r²SCAN+rVV10, the best at each charge that the defect held. A relaxation stops, often at its first step in the second functional, once it is predicted to gain under 4 meV more in the first or 8 meV in the second, and that gain is counted. One that runs out of steps may have up to 50 meV left. The size correction (after Kumagai and Oba) uses a static permittivity of 18 to 44 by axis.", "A shallow level's depth isn't the hybrid's own, since the model takes its mass and permittivity from the study in r²SCAN.", "The remaining notes are on the crystal's structure and ground state.", "Without spin–orbit coupling, the gap in r²SCAN+rVV10 of a compound of Pb, Bi or Po can be far wider than the real one, as it is in PbTe and Bi₂Te₃.", "With spin–orbit coupling a gap in r²SCAN+rVV10 is usually too narrow, so it needn't be nearer the real one than the gap without."], "structure": {"cell": {"a": 4.715, "c": 16.432}, "sites": [["Ca", "4c", 0, 0.5, 0], ["Ca", "4e", 0, 0, 0.1632], ["Bi", "4e", 0, 0, 0.3594], ["O", "2a", 0, 0, 0]], "relaxed_in": "r²SCAN+rVV10", "starting_structure": "a calculated one from the Materials Project"}, "values": {"host_band_gap_eV": 1.43, "stable_charges": [2, 1, 0], "transition_levels": [{"charges": "+2/+1", "above_valence_band_eV": 0.4, "below_conduction_band_eV": 1.02}, {"charges": "+1/0", "above_valence_band_eV": 1.43, "below_conduction_band_eV": 0.0, "kind": "shallow donor"}]}, "ground_state": {"method": "r²SCAN+rVV10", "program": "our DFT code", "energy_above_hull_meV_per_atom": 0, "magnetic_order": "none"}, "notes_on_the_results": {"notes": ["VASP then ran HSE06 on four of the defect's structures and on the perfect cell, with the atoms held. Those are the states that were stable in r²SCAN or might become so, and the hybrid hasn't tested any other charge. The valence-band top is the perfect cell's highest level, moved by r²SCAN's step from its k-point to the true top, and the gap of 1.4 eV is HSE06's by our DFT code. These values leave out spin–orbit coupling, which narrows the ground state's gap by 0.52 eV.", "As the Fermi level rises through the gap, the defect's charge goes from +2 to +1, then 0. (+2/+1) lies 0.40 eV above the valence-band top and 1.02 eV below the conduction-band bottom. (+1/0) is shallow: no deeper state of its electron was found, and a hydrogen-like model with a calculated band mass of 0.26 free-electron masses binds it by under 0.01 eV. No negative state was found to be stable in the gap.", "Counting from the valence-band top, the study from r²SCAN+rVV10's energies, in the same gap, has (+2/+1) at 0.39 eV; (+1/0) at 1.38 eV.", "At a charge of +2, with one unpaired electron, its 9 nearest Ca (at first 3.22 to 3.35 Å away) move about 0.1 Å outwards. At a charge of +1, its 9 nearest Ca (at first 3.22 to 3.35 Å away) move by up to 0.1 Å outwards and 0.5 Å inwards."]}, "run_times": {"this_property": ["Our DFT code, r²SCAN single point, 2 runs (7 atoms): 5 s (75 k-points) and 6 s (243 k-points) on 4 vCPUs (AMD EPYC).", "Our DFT code, r²SCAN single point with band energies, 4 runs (7 atoms): from 5 s (75 k-points, bands at 12 k-points) to 8 s (75 k-points, bands at 39 k-points) on 4 vCPUs (AMD EPYC), summing to 25 s.", "Our DFT code, HSE06 single point with band energies (7 atoms, 147 k-points, bands at 3 k-points): 61 s on 16 vCPUs (AMD EPYC).", "Our DFT code, r²SCAN DFPT Γ-point phonons, permittivity and Born charges with their ground state (7 atoms, 147 k-points, 1,176-point k-mesh for the density and further k-points of its own for the field's response): 82 s on 16 vCPUs (AMD EPYC).", "Our DFT code, r²SCAN DFPT Γ-point phonons with their ground state (7 atoms, 512 k-points): 41 s on 16 vCPUs (AMD EPYC).", "pydefect, finite-size charge corrections, 16 runs: 2 to 3 s each on 4 vCPUs (AMD EPYC), summing to 40 s.", "Its runs, timed or not, include those on the perfect crystal, and the semilocal search for the defect's structures."]}}